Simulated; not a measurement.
{"formula": "V3SBr4Cl3", "space_group": "Cm", "property": "Bader charges", "method": {"name": "r²SCAN+U+rVV10 (U = 1 eV on V), with Bader's analysis of the density", "program": "our DFT code", "known_error": "In our tests on over 100 crystals, our DFT code's and VASP's mean charges of an element differed by 0.01 e in the median, and by about 0.3 e at most, in perchlorates, where our DFT code's match a calculation with all the electrons."}, "notes": ["A Bader charge is not an oxidation state: in a salt it's usually smaller, and in an alloy it also counts how the atoms share the space.", "Our own script averages the atoms' charges, and gives any maximum of the density on a bond between two like atoms of a non-metal or metalloid to those atoms.", "The remaining notes are on the crystal's structure and ground state.", "In our tests on five chlorides and bromides, the gap in r²SCAN with a U was up to 1.5 eV too narrow.", "r²SCAN+U+rVV10 can choose the wrong magnetic order, or give one to a crystal that really has none.", "With a U, an order of the d orbitals can distort a crystal far more than it really does."], "structure": {"cell": {"a": 12.532, "b": 7.119, "c": 5.939, "beta": 90.53}, "sites": [["V", "2a", 0, 0, 0], ["V", "4b", 0.2366, 0.232, 0.9937], ["S", "2a", 0.1586, 0, 0.7663], ["Br", "2a", 0.6571, 0, 0.7635], ["Br", "2a", 0.8243, 0, 0.2477], ["Br", "4b", 0.4086, 0.2507, 0.766], ["Cl", "2a", 0.3149, 0, 0.2341], ["Cl", "4b", 0.0792, 0.2359, 0.2282]], "relaxed_in": "r²SCAN+U+rVV10 (U = 1 eV on V)", "starting_structure": "a calculated one, made by putting other elements into a structure from the Materials Project or the Crystallography Open Database and relaxing it with the learned potential PET-OMat"}, "values": {"mean_charges_e": {"V": 1.65, "S": -0.92, "Br": -0.55, "Cl": -0.61}, "mean_basin_volumes_Å3": {"V": 9.8, "S": 27.1, "Br": 31.1, "Cl": 27.9}}, "ground_state": {"method": "r²SCAN+U+rVV10", "program": "our DFT code", "energy_above_hull_meV_per_atom": 34, "magnetic_order": "antiferromagnetic"}, "notes_on_the_results": {"notes": ["The remaining notes are on the crystal's structure and ground state.", "The crystal's relaxation began in space group P3m1 with 11 atoms in the primitive cell, and didn't keep that symmetry."]}, "run_times": {"this_property": ["Our DFT code, r²SCAN+U+rVV10 single point with Bader charges (22 atoms, 96 k-points, spin-polarised): 2.5 min on 16 vCPUs (Intel Xeon)."]}}